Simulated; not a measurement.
{"formula": "Mg5Ni3O8", "space_group": "R-3m", "property": "surface energy and band edges", "of": {"face": "(0 1 -1 2)", "terminations": ["Mg2Ni2O4, with Mg3NiO4 at 2.10 Å beneath it as cut", "Mg3NiO4, with Mg2Ni2O4 at 2.10 Å beneath it as cut"]}, "method": {"name": "r²SCAN+U (U = 2.4 eV on Ni) on a slab, with HSE06 for the band edges that are marked so", "program": "dft", "known_error": "Magnets with a gap are untested, and on ten faces of other crystals ionisation energies were on average 0.8 eV too low in r²SCAN and 0.4 eV off in HSE06, and up to 1.7 and 1.1 too low. No slab in those tests had a U."}, "notes": ["The slab was started in the crystal's magnetic order, and no other was tried at the face.", "The band edges are the crystal's own, and leave out the face's states in the gap, which either side may hold.", "The moments are sizes, for each element's outermost atoms, however deep those lie. Each is within a sphere whose radius is about 0.4 of its atom's shortest bond, so a change in that bond at the face changes the value by that alone.", "The cut breaks 14.2 Mg–O (2.09 to 2.10 Å) and 8.5 Ni–O (2.10 to 2.11 Å) bonds per nm², for the two new faces together.", "The slab's two sides differ, so its energy and stress are their means, and any pair of numbers is in the order of the terminations.", "With a U, the d or f electrons at a face may have several states, and no other was sought.", "The slab is bare and stoichiometric. A learned potential (PET-OMat) chose its cut and starting positions, from which r²SCAN+U relaxed it, with its middle held. A reconstruction may have been missed.", "The remaining notes are on the crystal's structure and ground state.", "In our tests on oxides of divalent Mn or Ni, the gap in r²SCAN with a U was mostly too narrow, by up to 1.8 eV.", "r²SCAN+U can choose the wrong magnetic order, or give one to a crystal that really has none."], "structure": {"cell": {"a": 5.943, "c": 14.478}, "sites": [["Mg", "3a", 0, 0, 0], ["Mg", "3b", 0, 0, 0.5], ["Mg", "9d", 0.5, 0, 0.5], ["Ni", "9e", 0.5, 0, 0], ["O", "6c", 0, 0, 0.2492], ["O", "18h", 0.1658, 0.8342, 0.0842]], "relaxed_in": "r²SCAN+U (U = 2.4 eV on Ni)", "starting_structure": "a calculated one from the Alexandria database", "slab": {"atoms": 160, "thickness_A": 21.0, "surface_cell": {"a": 5.94, "b": 11.84, "gamma": 90.0}}}, "values": {"mean_surface_energy_J_per_m2": 1.11, "ionisation_energy_eV": [5.17, 4.99], "electron_affinity_eV": [1.17, 0.99], "ionisation_energy_hse06_eV": [5.76, 5.6], "electron_affinity_hse06_eV": [0.52, 0.36], "filled_surface_states_above_valence_top_eV": 0.18, "empty_surface_states_below_conduction_bottom_eV": 0.72, "mean_tensile_surface_stress_averaged_over_directions_N_per_m": 3.5, "outer_atoms_move_out_from_slab_middle_A": [{"O": 0.01, "Mg": -0.02, "Ni": -0.04}, {"O": 0.02, "Mg": -0.03, "Ni": -0.04}], "moment_within_spheres_of_topmost_atoms_μB": [{"Ni": 1.68}, {"Ni": 1.68}], "their_moment_within_spheres_in_the_crystal_μB": [{"Ni": 1.69}, {"Ni": 1.69}]}, "ground_state": {"method": "r²SCAN+U", "program": "dft", "energy_above_hull_meV_per_atom": 8, "magnetic_order": "antiferromagnetic"}, "run_times": {"this_property": ["The learned potential PET-OMat, first guess at the structure, which DFT may not use (32 atoms): 9 s on 4 vCPUs (AMD EPYC).", "The learned potential PET-OMat, screening and relaxations of candidate slabs, 2 runs: 95 s (at most 96 atoms, 5 faces) and 5.2 min (at most 200 atoms, 7 faces) on 16 vCPUs (AMD EPYC).", "r²SCAN+U single point, 4 runs (spin-polarised, cell with vacuum): from 68 s (96 atoms, 6 k-points) to 4.3 min (160 atoms, 8 k-points) on 16 vCPUs (AMD EPYC), summing to 11 min.", "r²SCAN+U single point (32 atoms, 48 k-points, spin-polarised): 48 s on 4 vCPUs (AMD EPYC).", "r²SCAN+U relaxation in a fixed cell, 2 runs (6 k-points, spin-polarised, cell with vacuum): 54 s (96 atoms, 4 steps) and 2.3 min (160 atoms, 3 steps) on 16 vCPUs (AMD EPYC).", "r²SCAN+U single point with band energies (160 atoms, 8 k-points, bands at 18 k-points, spin-polarised, cell with vacuum): 11 min on 16 vCPUs (AMD EPYC).", "r²SCAN+U single point with band energies, 2 runs (32 atoms, bands at 1 k-point, spin-polarised): 14 s (25 k-points) and 18 s (36 k-points) on 4 vCPUs (AMD EPYC).", "HSE06 single point with band energies (32 atoms, 25 k-points, bands at 2 k-points, spin-polarised): 80 s on 16 vCPUs (AMD EPYC).", "HSE06 single point (96 atoms, 6 k-points, spin-polarised, cell with vacuum): 14 min on 16 vCPUs (AMD EPYC).", "Together these used 13 vCPU-hours."]}}